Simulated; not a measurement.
{"series": "Ions by the loss of H from RuH(CO)2X, in the gas", "what_changes": "the ligand X", "about": "These values are gathered from the members' own records, and the series may have further members that aren't given here. A pair of members is compared in the methods that have both. The methods disagree on it if two put it in opposite orders, each by more than any stated margin, and it's otherwise too close to tell if one is within that margin. Signs are counted likewise. A percentage is null where the mean size is within the margin. Agreement between methods doesn't show that they're right.", "quantities": [{"quantity": "the threshold at 0 K of dissociative attachment, with the electron on what is lost, in eV", "methods_and_checks": ["A threshold is the least energy that an electron has to bring for the parts at rest, with no barrier or resonance calculated, and a negative one means that the step gives out energy. Single points in PySCF, in a triple-zeta basis with diffuse functions (quadruple zeta for CCSD(T)), on ωB97X-D3(BJ) structures, with a shared spin–orbit shift and, unless the value is vertical, zero-point energy. A member may never have been made. Each ion has the lowest form that any start reached. Other isomers weren't searched for, and may lie lower. Thresholds of attachment aren't checked against measurements."], "members": [{"member": "e⁻ + RuCpH(CO)2 → RuCp(CO)2 + H⁻ (X = Cp)", "ωB97M-V": 2.41, "PBE0-D3(BJ)": 2.48, "r²SCAN-D4": 2.44, "B2GP-PLYP-D3(BJ)": 2.68}, {"member": "e⁻ + RuH(hfac)(CO)2 → Ru(hfac)(CO)2 + H⁻ (X = hfac, hexafluoroacetylacetonato)", "ωB97M-V": 2.03, "PBE0-D3(BJ)": 2.14, "r²SCAN-D4": 2.18, "B2GP-PLYP-D3(BJ)": 2.35}, {"member": "e⁻ + RuH(iPr-amd)(CO)2 → Ru(iPr-amd)(CO)2 + H⁻ (X = iPr-amd, N,N'-diisopropylacetamidinato)", "ωB97M-V": 2.04, "PBE0-D3(BJ)": 2.12, "r²SCAN-D4": 2.15, "B2GP-PLYP-D3(BJ)": 2.34}], "agreement": {"margin": 0.05, "all methods": {"on_each_member's_sign": {"agree": 3, "disagree": 0}, "on_each_pair's_order": {"agree": 2, "disagree": 0, "too_close_to_tell": 1}}, "PBE0-D3(BJ) against ωB97M-V": {"on_each_member's_sign": {"agree": 3, "disagree": 0}, "on_each_pair's_order": {"agree": 2, "disagree": 0, "too_close_to_tell": 1}, "mean_difference": 0.0867, "mean_absolute_difference_as_percent_of_the_mean_size": 4.0, "mean_absolute_difference_in_changes_between_members_as_percent_of_their_mean_size": 10.5}, "r²SCAN-D4 against ωB97M-V": {"on_each_member's_sign": {"agree": 3, "disagree": 0}, "on_each_pair's_order": {"agree": 2, "disagree": 0, "too_close_to_tell": 1}, "mean_difference": 0.0967, "mean_absolute_difference_as_percent_of_the_mean_size": 4.5, "mean_absolute_difference_in_changes_between_members_as_percent_of_their_mean_size": 31.6}, "B2GP-PLYP-D3(BJ) against ωB97M-V": {"on_each_member's_sign": {"agree": 3, "disagree": 0}, "on_each_pair's_order": {"agree": 2, "disagree": 0, "too_close_to_tell": 1}, "mean_difference": 0.297, "mean_absolute_difference_as_percent_of_the_mean_size": 13.7, "mean_absolute_difference_in_changes_between_members_as_percent_of_their_mean_size": 13.2}}}, {"quantity": "the threshold at 0 K of dissociative ionisation, in eV", "methods_and_checks": ["A threshold is the least energy that an electron has to bring for the parts at rest, with no barrier or resonance calculated, and a negative one means that the step gives out energy. Single points in PySCF, in a triple-zeta basis with diffuse functions (quadruple zeta for CCSD(T)), on ωB97X-D3(BJ) structures, with a shared spin–orbit shift and, unless the value is vertical, zero-point energy. A member may never have been made. Each ion has the lowest form that any start reached. Other isomers weren't searched for, and may lie lower. The check that follows covers only the members that are marked as within it. On 16 measured thresholds of dissociative ionisation (of halomethanes, three hydrides and three carbonyls), ωB97M-V is off by a mean of 0.25 eV (2.1%), which passes the limit of 3% that was set beforehand, as do its trends."], "members": [{"member": "e⁻ + RuCpH(CO)2 → RuCp(CO)2⁺ + H + 2 e⁻ (X = Cp)", "ωB97M-V": 9.94, "PBE0-D3(BJ)": 10.0, "r²SCAN-D4": 10.18, "B2GP-PLYP-D3(BJ)": 10.08}, {"member": "e⁻ + RuH(hfac)(CO)2 → Ru(hfac)(CO)2⁺ + H + 2 e⁻ (X = hfac, hexafluoroacetylacetonato)", "ωB97M-V": 11.16, "PBE0-D3(BJ)": 11.18, "r²SCAN-D4": 11.32, "B2GP-PLYP-D3(BJ)": 11.49}, {"member": "e⁻ + RuH(iPr-amd)(CO)2 → Ru(iPr-amd)(CO)2⁺ + H + 2 e⁻ (X = iPr-amd, N,N'-diisopropylacetamidinato)", "note": "The methods disagree on the spin of Ru(iPr-amd)(CO)2⁺: the triplet is lower in PBE0-D3(BJ) and r²SCAN-D4, by up to 0.05 eV. The relaxed Ru(iPr-amd)(CO)2⁺ is taken as the singlet in every method. ", "ωB97M-V": 9.71, "PBE0-D3(BJ)": 9.65, "r²SCAN-D4": 9.76, "B2GP-PLYP-D3(BJ)": 9.83}], "agreement": {"margin": 0.05, "all methods": {"on_each_member's_sign": {"agree": 3, "disagree": 0}, "on_each_pair's_order": {"agree": 3, "disagree": 0}}, "PBE0-D3(BJ) against ωB97M-V": {"on_each_member's_sign": {"agree": 3, "disagree": 0}, "on_each_pair's_order": {"agree": 3, "disagree": 0}, "mean_difference": 0.00667, "mean_absolute_difference_as_percent_of_the_mean_size": 0.5, "mean_absolute_difference_in_changes_between_members_as_percent_of_their_mean_size": 8.3}, "r²SCAN-D4 against ωB97M-V": {"on_each_member's_sign": {"agree": 3, "disagree": 0}, "on_each_pair's_order": {"agree": 3, "disagree": 0}, "mean_difference": 0.15, "mean_absolute_difference_as_percent_of_the_mean_size": 1.5, "mean_absolute_difference_in_changes_between_members_as_percent_of_their_mean_size": 13.1}, "B2GP-PLYP-D3(BJ) against ωB97M-V": {"on_each_member's_sign": {"agree": 3, "disagree": 0}, "on_each_pair's_order": {"agree": 3, "disagree": 0}, "mean_difference": 0.197, "mean_absolute_difference_as_percent_of_the_mean_size": 1.9, "mean_absolute_difference_in_changes_between_members_as_percent_of_their_mean_size": 14.5}}}, {"quantity": "the threshold at 0 K of dissociative attachment, with the electron on what remains, in eV", "methods_and_checks": ["A threshold is the least energy that an electron has to bring for the parts at rest, with no barrier or resonance calculated, and a negative one means that the step gives out energy. Single points in PySCF, in a triple-zeta basis with diffuse functions (quadruple zeta for CCSD(T)), on ωB97X-D3(BJ) structures, with a shared spin–orbit shift and, unless the value is vertical, zero-point energy. A member may never have been made. Each ion has the lowest form that any start reached. Other isomers weren't searched for, and may lie lower. Thresholds of attachment aren't checked against measurements."], "members": [{"member": "e⁻ + RuCpH(CO)2 → RuCp(CO)2⁻ + H (X = Cp)", "ωB97M-V": 1.44, "PBE0-D3(BJ)": 1.29, "r²SCAN-D4": 1.26, "B2GP-PLYP-D3(BJ)": 1.03}, {"member": "e⁻ + RuH(hfac)(CO)2 → Ru(hfac)(CO)2⁻ + H (X = hfac, hexafluoroacetylacetonato)", "ωB97M-V": 0.39, "PBE0-D3(BJ)": 0.18, "r²SCAN-D4": 0.13, "B2GP-PLYP-D3(BJ)": -0.23}, {"member": "e⁻ + RuH(iPr-amd)(CO)2 → Ru(iPr-amd)(CO)2⁻ + H (X = iPr-amd, N,N'-diisopropylacetamidinato)", "ωB97M-V": 1.21, "PBE0-D3(BJ)": 1.07, "r²SCAN-D4": 1.04, "B2GP-PLYP-D3(BJ)": 0.64}], "agreement": {"margin": 0.05, "all methods": {"on_each_member's_sign": {"agree": 2, "disagree": 1}, "on_each_pair's_order": {"agree": 3, "disagree": 0}}, "PBE0-D3(BJ) against ωB97M-V": {"on_each_member's_sign": {"agree": 3, "disagree": 0}, "on_each_pair's_order": {"agree": 3, "disagree": 0}, "mean_difference": -0.167, "mean_absolute_difference_as_percent_of_the_mean_size": 16.4, "mean_absolute_difference_in_changes_between_members_as_percent_of_their_mean_size": 6.7}, "r²SCAN-D4 against ωB97M-V": {"on_each_member's_sign": {"agree": 3, "disagree": 0}, "on_each_pair's_order": {"agree": 3, "disagree": 0}, "mean_difference": -0.203, "mean_absolute_difference_as_percent_of_the_mean_size": 20.1, "mean_absolute_difference_in_changes_between_members_as_percent_of_their_mean_size": 8.6}, "B2GP-PLYP-D3(BJ) against ωB97M-V": {"on_each_member's_sign": {"agree": 2, "disagree": 1}, "on_each_pair's_order": {"agree": 3, "disagree": 0}, "mean_difference": -0.533, "mean_absolute_difference_as_percent_of_the_mean_size": 52.6, "mean_absolute_difference_in_changes_between_members_as_percent_of_their_mean_size": 20.0}}}]}